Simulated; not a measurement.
{"formula": "TiCo2", "space_group": "Fd-3m", "property": "orbital make-up of the electronic states", "method": {"name": "r²SCAN, with Löwdin's projections of the states", "program": "our DFT code", "known_error": "In our tests on 61 crystals, our DFT code and VASP agreed within 0.05 eV on a centre and 1 point on a share nine times in ten, but another choice of orbitals often changes a share by 10 to 60% of itself, and typically moves a centre by 0.1 eV, or by 0.3 for an early metal's d and 0.7 for a metal's p."}, "notes": ["Our DFT code projects the states on free atoms' orbitals, made orthogonal by Löwdin's method, and our own script averages over energy, so counts and shares are approximate.", "A shell's centre is the mean energy of the middle 80% of its filled states, over all its element's atoms, and its marks are the means around their 10% and 90% points. Its count includes its share of the bonds, so a formally empty shell has one too.", "Energies are from the Fermi level, and states are counted down to −12 eV, or −17 for Ti 3d. A shell may have gaps between its marks, so its centre is a mean and needn't be a level. Weight in a distant band can pull a mark far out, and the centre too.", "Densities of states are of both spins, and are converged to about 5%, except beside narrow peaks and in dips. Those at the Fermi level are averaged over about 0.1 eV, so beside a steep edge they take in its tail.", "The rest of the states lies in shells that aren't named, such as most elements' outer s, or in no orbital, as between the atoms. Most metals' empty p shells aren't projected on, so their neighbours' counts and shares take in part of that weight.", "The remaining notes are on the crystal's structure and ground state.", "r²SCAN puts the magnetic metals Cr, Fe and Co too low in energy beside many of their compounds, so one that has been made can seem unstable, most of all where that element is among its competing phases.", "r²SCAN can give a metal moments that are too large, or that the real one lacks, and can choose the wrong order."], "structure": {"origin_choice": 2, "cell": {"a": 6.687}, "sites": [["Ti", "8a", 0.125, 0.125, 0.125], ["Co", "16d", 0.5, 0.5, 0.5]], "relaxed_in": "r²SCAN", "starting_structure": "a measured one from the Crystallography Open Database"}, "values": {"filled_shells": {"Ti 3d": {"electrons_per_atom": 2.9, "centre_eV": -2.26, "lower_mark_eV": -4.5, "upper_mark_eV": -0.4}, "Co 3d": {"electrons_per_atom": 7.8, "centre_eV": -2.86, "lower_mark_eV": -4.6, "upper_mark_eV": -1.0}}, "states_at_the_fermi_level_per_eV_per_atom": 0.72, "mean_states_per_eV_per_atom_in_ranges_from_the_fermi_level": {"−1.5 to 0 eV": 0.78, "−0.3 to 0 eV": 0.68, "0 to 0.3 eV": 1.19, "0 to 1.5 eV": 1.45}, "shares_at_the_fermi_level_percent": {"Co 3d": 51, "Ti 3d": 36, "the rest": 13}, "states_at_the_fermi_level_per_eV_per_atom_of_its_element": {"Ti 3d": 0.78, "Co 3d": 0.55}}, "ground_state": {"method": "r²SCAN", "program": "our DFT code", "energy_above_hull_meV_per_atom": 48, "magnetic_order": "ferrimagnetic"}, "notes_on_the_results": {"notes": ["Within 1.5 eV of the Fermi level the density of states, per eV and atom and averaged over about 0.1 eV, is highest (2.59) at +0.75 eV. It stays above half of that from +0.18 to +0.93 eV. Within 1.5 eV of the Fermi level it is lowest (0.50) at +1.05 eV."]}, "run_times": {"this_property": ["Our DFT code, r²SCAN single point with density of states (6 atoms, 9×9×9 k-mesh, 17×17×17 k-mesh for the density of states, spin-polarised): 83 s on 4 vCPUs (Intel Xeon)."]}}